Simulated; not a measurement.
{"property": "core-level binding energies and their shifts (XPS)", "surface": "bare Cu(111)", "species": "What this step leaves on the surface.", "step": "Dissociative adsorption, on bare Cu(111): SiHMe₃ dissociates at its bond to H", "equation": "SiHMe₃ → SiMe₃* + H*", "notation": "A star marks what is bound to the surface. Me is methyl.", "molecules": ["SiHMe₃, trimethylsilane"], "structure_from": "r²SCAN+rVV10 in our DFT code relaxed it, after a search with a learned potential. In that functional the step's energy is -1.07 eV, where a negative one is downhill. That doesn't show that the step occurs, and the product may have lower forms.", "series": ["Core levels after a step on several surfaces: SiHMe₃ dissociates at its bond to H, changing the surface", "Core levels after a step on bare Cu(111): SiMe₃L dissociates at its bond to L, changing the ligand L", "Core levels after a step on bare Cu(111): a precursor of Si dissociates at its bond to H, changing the rest of the precursor"], "slab": "The slab was cut from the bulk crystal, with 4 atomic layers. The lowest 2 are held at the bulk's places. Here its cell has 64 Cu, Si, 10 H and 3 C in all, on 0.88 nm², which makes 1.14 of the added species per nm².", "definition": "A binding energy is the energy that takes one electron out of that atom's core shell, with the other electrons relaxed and the nuclei held, as in the main line of an X-ray photoelectron spectrum (XPS). It counts from the Fermi level. For a shift from a gas, the clean face's work function is added. A shift is this line less the other, so that a positive one is a higher binding energy. Its initial-state part is the change in the depth of the shell's Kohn–Sham level without a hole, and its final-state part is the rest, which is negative where the hole is better screened. Satellites, multiplets and vibrations are left out.", "method": "Plane-wave PAW DFT in VASP 6.6.1, in r²SCAN, RPBE and PBEsol, all on that one structure, with a cutoff of 450 eV, real-space projectors, Gaussian smearing of 0.15 eV, a shifted 4×4 mesh, and the Coulomb kernel cut off across the vacuum. The PAW files are Cu, Si_GW, H and C. Each energy is the difference of two self-consistent total energies, with and without the hole (ΔSCF). The hole is spherical and has no spin, and the rest of the core is frozen. The runs have no spin. The electron goes to the Fermi level. Our own classical correction, for a charge and its mirror image with the calculated dipole, takes out the repulsion of the hole's periodic images. Charges are Bader's, from critic2, and count the hole's own. They're only a rough guide to a shift, since a hole makes its atom's basin swell, and the border between two atoms of one element moves easily. So a species' gain of Bader electrons overstates what the hole draws from the slab, most of all where its atom is bonded to the surface. A bond here is a distance within about 0.4 Å of the sum of two covalent radii. For H that is 0.3 Å, so a line's fragment may be named without an H that bridges to the surface.", "scale": "The calculation gives only differences, so each functional is made to match one measured line of each element, which no shift depends on: Si 2p3/2 at 107.1 eV in SiH4 gas (our estimate from the 107.3 eV that Ozaki et al., 2016 give for Si 2p, which we take for the doublet's centre); C 1s at 290.84 eV in CH4 gas (as given by Wang and Chong, 2025); Cu 2p3/2 at 932.7 eV from the Fermi level in copper (as given by the X-Ray Data Booklet).", "known_errors": "Our lab check was on faces of metals, clean and with atoms or small molecules. r²SCAN missed 19 measured shifts of the substrate's own top atoms by 0.07 eV on average, or 20% of their mean size (RPBE by 0.06 eV and PBEsol by 0.06 eV), and by 0.1 at most, and had the right sign in 15 of the 15 of 0.2 eV or more. It missed 34 binding energies by 0.20 eV on average, or 0.05% (RPBE by 0.26 eV and PBEsol by 0.27 eV), and by 0.7 at most. In a change of those from one species or surface to another it missed by 0.29 eV, or 23% of the changes' mean size. That met our own marks. It had no case like this one, with such a species on this sort of substrate, so these values' errors may be larger. On the molecules by which we chose the PAW files, r²SCAN's shifts differed on average from those of all-electron PySCF, whose whole core relaxes, by 0.18 eV for Si (7%; 6 molecules; 0.11 eV in the final-state part alone), 0.05 eV for C (1%; 10 molecules; 0.03 eV in the final-state part alone) and 0.09 eV for Cu (16%; 3 molecules; 0.10 eV in the final-state part alone). In tests on Al, Cu or Ru, a line moved by 0.02 eV on average and 0.07 at most with the holes twice as far apart, at the same coverage (6 holes, in PBEsol); by 0.01 eV on average and 0.02 at most with a finer k-mesh (6 holes, in PBEsol); by 0.04 eV on average and 0.14 at most with a cutoff of 600 eV and exact projectors (6 holes, in r²SCAN). At the top of a tall species the holes' distance moved one by 0.11 eV. No thicker slab of a metal was tested. No shift of a surface species from a free molecule was checked against measurements, and such a one also has the error of the face's vacuum level. The lines are for this coverage, and include the field of the species in the other cells. In three PBEsol tests outside metals, a quarter of the coverage moved a line by 0.14 to 0.37 eV, or 14 to 27% of the species' change to the vacuum level. A line also depends on its structure: bonds 0.02 Å shorter moved one molecule's Hf 4f by 0.22 eV.", "substrate": {"about": "Its own lines are of a hole in a supercell of 64 atoms of the bulk crystal, at the slab's calculated lattice. The scales' crystals have lattices of their own, so even a pure metal's line can differ a little from the one that sets its scale.", "binding_energy_eV": {"Cu 2p3/2": {"r²SCAN": 932.8, "RPBE": 932.81, "PBEsol": 932.81}}, "clean_face's_work_function_eV": {"r²SCAN": 4.85, "RPBE": 4.61, "PBEsol": 4.92}, "work_function_with_the_species_in_r²SCAN_eV": 4.3}, "lines": [{"line": "Si 2p3/2", "atom": "Si1", "which_is": "Si in C3H9Si, bonded to 3 C, and to 3 Cu of the surface", "atoms_like_it_with_itself": 1, "bond_lengths_ang": {"C": [1.9, 1.9, 1.9], "surface Cu": [2.57, 2.57, 2.64]}, "height_over_the_clean_face's_outermost_heavy_atom_ang": 2.2, "binding_energy_eV": {"r²SCAN": 99.51, "RPBE": 99.58, "PBEsol": 99.6}, "shifts": [{"from": "free SiHMe3's Si bonded to H and 3 C", "eV": {"r²SCAN": -1.61, "RPBE": -1.74, "PBEsol": -1.48}, "initial-state_part_in_r²SCAN_eV": 1.28, "final-state_part_in_r²SCAN_eV": -2.89}], "in_r²SCAN": {"bader_charge_without_and_with_the_hole_e": [2.03, 1.11], "species'_gain_of_bader_electrons_with_the_hole": 0.84, "correction_for_the_hole's_images_already_included_eV": -0.03}}, {"line": "C 1s", "atom": "C2", "which_is": "C in C3H9Si, bonded to 3 H and Si", "atoms_like_it_with_itself": 3, "bond_lengths_ang": {"H": [1.09, 1.09, 1.1], "Si": [1.9]}, "height_over_the_clean_face's_outermost_heavy_atom_ang": 3.0, "binding_energy_eV": {"r²SCAN": 283.56, "RPBE": 283.63, "PBEsol": 283.57}, "shifts": [{"from": "free SiHMe3's C bonded to 3 H and Si", "eV": {"r²SCAN": -1.51, "RPBE": -1.67, "PBEsol": -1.49}, "initial-state_part_in_r²SCAN_eV": 0.8, "final-state_part_in_r²SCAN_eV": -2.31}], "in_r²SCAN": {"bader_charge_without_and_with_the_hole_e": [-0.72, -1.39], "species'_gain_of_bader_electrons_with_the_hole": 0.48, "correction_for_the_hole's_images_already_included_eV": -0.09}}, {"line": "Cu 2p3/2", "atom": "Cu3", "which_is": "surface Cu bonded to 9 Cu, and to Si of the species", "atoms_like_it_with_itself": 3, "bond_lengths_ang": {"Cu": "2.47 to 2.55", "species Si": [2.57]}, "height_over_the_clean_face's_outermost_heavy_atom_ang": 0.1, "binding_energy_eV": {"r²SCAN": 932.72, "RPBE": 932.73, "PBEsol": 932.73}, "shifts": [{"from": "the substrate's own line", "eV": {"r²SCAN": -0.08, "RPBE": -0.08, "PBEsol": -0.08}, "initial-state_part_in_r²SCAN_eV": -0.09, "final-state_part_in_r²SCAN_eV": 0.01}], "in_r²SCAN": {"bader_charge_without_and_with_the_hole_e": [-0.01, 0.5], "range_of_the_like_atoms'_initial-state_shifts_from_this_one_eV": [-0.08, 0.01], "correction_for_the_hole's_images_already_included_eV": 0.0}}, {"line": "Cu 2p3/2", "atom": "Cu4", "which_is": "surface Cu bonded to H and 9 Cu", "atoms_like_it_with_itself": 3, "bond_lengths_ang": {"H": [1.73], "Cu": "2.50 to 2.54"}, "height_over_the_clean_face's_outermost_heavy_atom_ang": 0.0, "binding_energy_eV": {"r²SCAN": 932.72, "RPBE": 932.73, "PBEsol": 932.73}, "shifts": [{"from": "the substrate's own line", "eV": {"r²SCAN": -0.08, "RPBE": -0.08, "PBEsol": -0.08}, "initial-state_part_in_r²SCAN_eV": -0.15, "final-state_part_in_r²SCAN_eV": 0.07}], "in_r²SCAN": {"bader_charge_without_and_with_the_hole_e": [0.08, 0.57], "correction_for_the_hole's_images_already_included_eV": 0.0}}], "agreement_of_the_functionals": {"shifts_whose_sign_they_agree_on": 2, "shifts_whose_sign_they_disagree_on": 0, "other_shifts_within_0.1_eV_of_zero_in_one_or_more": 2, "their_mean_span": "0.11 eV, or 14% of the shifts' mean size"}, "clean_face's_top_atoms'_binding_energies_in_r²SCAN_eV": ["Cu bonded to 9 Cu, 0.0 Å deep: 932.48", "Cu bonded to 12 Cu, 2.0 Å deep: 932.77"], "structure": {"about": "In Å, with z along the outward normal. The atoms with lines are numbered, and the rest of the species and the slab's nearest atoms follow.", "cell_ang": [[10.07, 0.0, 0.0], [-5.035, 8.721, 0.0], [0.0, 0.0, 21.0]], "atoms": ["Si1 0.00 0.00 0.00", "C2 -1.48 0.90 0.78", "Cu3 -1.17 0.76 -2.16", "Cu4 -2.46 -1.41 -2.19", "C -0.03 -1.73 0.78", "H -0.94 -2.28 0.54", "H 0.00 -1.58 1.87", "H 0.82 -2.34 0.50", "H -2.44 0.44 0.53", "H -1.53 1.96 0.51", "H -1.34 0.83 1.87", "C 1.52 0.83 0.76", "H 2.46 0.33 0.51", "H 1.62 1.89 0.50", "H 1.39 0.77 1.85", "H -3.71 -2.13 -1.23", "Cu 1.30 0.76 -2.16", "Cu 0.07 -1.38 -2.16", "Cu -3.71 -3.59 -2.17", "Cu -4.97 -1.41 -2.17", "Cu -1.21 -0.69 -4.24", "Cu -2.45 -2.86 -4.26", "Cu -3.71 -0.68 -4.26", "Cu 0.07 2.97 -2.24", "Cu -2.43 1.49 -4.24", "Cu -3.72 0.79 -2.24", "Cu -1.18 -3.60 -2.24", "Cu -2.45 2.95 -2.23", "Cu 0.07 1.50 -4.26", "Cu 1.33 -3.59 -2.23", "Cu -2.45 -5.77 -2.24", "Cu -6.23 0.77 -2.24", "Cu 2.59 -1.42 -2.24", "Cu -4.97 -2.86 -4.26", "Cu 0.07 -2.84 -4.24", "Cu 1.33 -0.68 -4.26"]}, "run_times": ["the ground state of a slab in VASP, in PBEsol and then RPBE and then r²SCAN (78 atoms): 2,497 s on 16 vCPUs (AMD EPYC).", "a core hole of a slab in VASP, in PBEsol and then RPBE and then r²SCAN, 4 runs (78 atoms): 1,748 to 2,046 s each on 16 vCPUs (AMD EPYC, Intel Xeon)."]}